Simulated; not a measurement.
{"series": "recombinative desorption, as the site's atoms change (reaction: Cl* + H* → HCl(g); crystal: Si; face: (001)-2×1 with rebonded SB steps; cover of the other sites: H; site: two neighbouring rebonded atoms at a step's foot)", "what_changes": "the site's atoms", "about": "These values are gathered from the members' own records, and the series may have further members that aren't given here. A pair of members is compared in the methods that have both. The methods disagree on it if two put it in opposite orders, each by more than any stated margin, and it's otherwise too close to tell if one is within that margin. Signs are counted likewise. A percentage is null where the mean size is within the margin. Agreement between methods doesn't show that they're right.", "quantities": [{"quantity": "the reaction energy, in eV", "methods_and_checks": ["Plane-wave PAW DFT on slabs in the DFT code, with no zero-point terms. A learned potential proposed the structures, r²SCAN+rVV10 converged them, and any other method is a single point on those. This sort of step missed our check against measurements. Against 6 measured barriers to the desorption of H₂ from Si, Ge and diamond, and of HCl and HBr from Ge, with zero-point terms added and the lowest of our mechanisms for each, r²SCAN+rVV10 was off by 0.33 eV on average (15% of their mean size), and too high in 4. On the same structures the error was 0.34 eV (15%) in HSE06-D3(BJ), 0.43 eV (19%) in rev-vdW-DF2, 0.49 eV (21%) in RPBE. Of 8 differences over 0.3 eV between those cases, r²SCAN+rVV10 had the right sign in 8, and was off by 0.63 eV (39%) on average. Most of the references rest on desorption peaks with an assumed prefactor, and are uncertain by about 15%. The largest misses, on diamond, are each for one mechanism. RPBE has no dispersion term, so can put a state that dispersion binds, as it does a large adsorbed molecule, far too high. The methods' agreement is therefore also counted without it."], "members": [{"member": "at two neighbouring rebonded atoms at a step's foot (Ge–Cl and Ge–H)", "r²SCAN+rVV10": 2.38, "HSE06-D3(BJ)": 2.4, "rev-vdW-DF2": 2.23, "RPBE": 1.91}, {"member": "at two neighbouring rebonded atoms at a step's foot (Si–Cl and Ge–H)", "r²SCAN+rVV10": 2.86, "HSE06-D3(BJ)": 2.86, "rev-vdW-DF2": 2.73, "RPBE": 2.39}, {"member": "at two neighbouring rebonded atoms at a step's foot (Si–Cl and Si–H)", "r²SCAN+rVV10": 3.18, "HSE06-D3(BJ)": 3.17, "rev-vdW-DF2": 3.11, "RPBE": 2.77, "ωB97M-V": 3.53}], "agreement": {"margin": 0.03, "all methods but RPBE": {"on_each_member's_sign": {"agree": 3, "disagree": 0}, "on_each_pair's_order": {"agree": 3, "disagree": 0}}, "all methods": {"on_each_member's_sign": {"agree": 3, "disagree": 0}, "on_each_pair's_order": {"agree": 3, "disagree": 0}}, "HSE06-D3(BJ) against r²SCAN+rVV10": {"on_each_member's_sign": {"agree": 3, "disagree": 0}, "on_each_pair's_order": {"agree": 3, "disagree": 0}, "mean_difference": 0.00333, "mean_absolute_difference_as_percent_of_the_mean_size": 0.4, "mean_absolute_difference_in_changes_between_members_as_percent_of_their_mean_size": 3.8}, "rev-vdW-DF2 against r²SCAN+rVV10": {"on_each_member's_sign": {"agree": 3, "disagree": 0}, "on_each_pair's_order": {"agree": 3, "disagree": 0}, "mean_difference": -0.117, "mean_absolute_difference_as_percent_of_the_mean_size": 4.2, "mean_absolute_difference_in_changes_between_members_as_percent_of_their_mean_size": 10.0}, "RPBE against r²SCAN+rVV10": {"on_each_member's_sign": {"agree": 3, "disagree": 0}, "on_each_pair's_order": {"agree": 3, "disagree": 0}, "mean_difference": -0.45, "mean_absolute_difference_as_percent_of_the_mean_size": 16.0, "mean_absolute_difference_in_changes_between_members_as_percent_of_their_mean_size": 7.5}}}]}